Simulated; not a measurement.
{"formula": "Ag7SnTe6", "space_group": "R3", "property": "Bader charges", "method": {"name": "r²SCAN+rVV10, with Bader's analysis of the density", "program": "our DFT code", "known_error": "In our tests on over 100 crystals, our DFT code's and VASP's mean charges of an element differed by 0.01 e in the median, and by about 0.3 e at most, in perchlorates, where our DFT code's match a calculation with all the electrons."}, "notes": ["Sites are numbered by element in the order of the structure's list, and are given only where an element's atoms differ by 0.05 e or more.", "A Bader charge is not an oxidation state: in a salt it's usually smaller, and in an alloy it also counts how the atoms share the space.", "Our own script averages the atoms' charges, and gives any maximum of the density on a bond between two like atoms of a non-metal or metalloid to those atoms.", "Electrons between the atoms, as in an electride, count as an atom's unless the density has a maximum there.", "The values leave out spin–orbit coupling."], "structure": {"cell": {"a": 7.492, "c": 22.649}, "sites": [["Ag", "3a", 0, 0, 0], ["Ag", "9b", 0.0056, 0.322, 0.5322], ["Ag", "9b", 0.0084, 0.6805, 0.8018], ["Sn", "3a", 0, 0, 0.6665], ["Te", "9b", 0.0068, 0.6688, 0.9272], ["Te", "9b", 0.0045, 0.3311, 0.0735]], "relaxed_in": "r²SCAN+rVV10", "starting_structure": "a calculated one from the Alexandria database"}, "values": {"mean_charges_e": {"Ag": 0.15, "Sn": 0.81, "Te": -0.32}, "charges_of_unlike_sites_e": {"Ag1": 0.26, "Ag2": 0.14, "Ag3": 0.14}, "mean_basin_volumes_Å3": {"Ag": 20.7, "Sn": 22.2, "Te": 33.3}}, "ground_state": {"method": "r²SCAN+rVV10", "program": "our DFT code", "energy_above_hull_meV_per_atom": 62, "magnetic_order": "none"}, "run_times": {"this_property": ["Our DFT code, r²SCAN+rVV10 single point with Bader charges (14 atoms, 245 k-points): 69 s on 16 vCPUs (Intel Xeon)."]}}